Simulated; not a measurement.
{"formula": "TiTa(PO4)3", "space_group": "R3c", "property": "second-order optical susceptibility", "method": {"name": "r²SCAN perturbation theory to third order, for the electrons at low frequency with the ions held", "program": "The DFT code, with our own scripts for the figures over directions", "known_error": "In our tests on 17 crystals with gaps over 1.5 eV in r²SCAN, a main entry was typically 15% from the one measured with infrared light and at worst 3 times it, in NaNO₂, and small entries were far rougher."}, "notes": ["The response has local fields but no excitons, and keeps r²SCAN's own gap, which is about 3.5 eV on its k-mesh, though a mesh can miss the band edges.", "d is half of χ⁽²⁾, in Voigt's notation with x along a and z along c. Symmetry, and Kleinman's at low frequency, gives the entries that aren't listed, and all change sign in the inverted crystal.", "A powder's d is Kurtz and Perry's root mean square over orientations, which ignores phase matching. The largest d is a size, without its sign.", "Miller's ratio is the powder's d over the cube of the mean linear susceptibility.", "The values leave out spin–orbit coupling.", "The remaining notes are on the crystal's structure and ground state.", "In a wide-gap oxide of Ti, V, Nb, Ta, Mo or W, the gap in r²SCAN is typically 0 to 15% below the measured edge of absorption, by our tests."], "values": {"powder_d_pm_per_V": 0.81, "largest_d_with_pump_and_harmonic_polarised_alike_pm_per_V": 1.19, "light_polarised_for_that_d": "at θ = 66° from z and φ = −30° from x", "d_pm_per_V": {"d22": -0.71, "d31": -0.68, "d33": 0.58}, "refractive_indices_for_light_polarised": {"across c": 1.839, "along c": 1.798}, "miller_ratio_pm_per_V": 0.064}, "structure": {"cell": {"a": 8.615, "c": 22.071}, "sites": [["Ti", "6a", 0, 0, 0.002], ["Ta", "6a", 0, 0, 0.2195], ["P", "18b", 0.0071, 0.2853, 0.1095], ["O", "18b", 0.0341, 0.1984, 0.054], ["O", "18b", 0.0286, 0.2011, 0.7679], ["O", "18b", 0.1656, 0.4698, 0.8327], ["O", "18b", 0.1692, 0.4693, 0.1195]], "relaxed_in": "r²SCAN", "starting_structure": "a calculated one from the Materials Project"}, "ground_state": {"method": "r²SCAN", "program": "dft", "energy_above_hull_meV_per_atom": 0, "magnetic_order": "none"}, "run_times": {"this_property": ["r²SCAN DFPT Raman tensors and χ⁽²⁾ with their ground state (34 atoms, 2×2×2 k-mesh, further k-points of its own for the field's response): 4.7 min on 16 vCPUs (Intel Xeon)."]}}